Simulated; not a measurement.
{"series": "one dangling bond's passivants (at H124, a dangling bond on Si, backed by three O) in a stack of SiO₂ on Si(110) (model 2), by the passivant", "what_changes": "the passivant", "about": "These values are gathered from the members' own records, and the series may have further members that aren't given here. A pair of members is compared in the methods that have both. The methods disagree on it if two put it in opposite orders, each by more than any stated margin, and it's otherwise too close to tell if one is within that margin. Signs are counted likewise. A percentage is null where the mean size is within the margin. Agreement between methods doesn't show that they're right.", "quantities": [{"quantity": "the binding energy against the free atoms or radicals, in eV, with the Fermi level at mid-gap in Si", "methods_and_checks": ["Plane-wave PAW DFT, with waves that fade out about a cutoff of 510 eV and end at 561, the one k-point (¼, ¼, ¼) and 0.01 eV of Gaussian smearing. The meta-GGA r²SCAN and the screened hybrid HSE06 each relaxed all the atoms, at a fixed lattice. The learned potential PET-MAD proposed the forms. Each defect is in its lowest held charge, and a group such as OH is whole unless a note says otherwise. A layer's band edges are calculated apart, in the same functional on a k-mesh, and lined up by the potential at its inner atoms. They are the bulk material's, and lack a thin layer's confinement, though a monolayer's are those of the lone sheet. A crystal's have r²SCAN's shift from spin–orbit coupling, which nothing else has, and a glass's lie in the tails of its bands. Against 10 measured activation energies of H₂'s reaction with dangling bonds and of the H's loss, with zero-point terms, HSE06 was 0.35 eV off on average (16% of their size). That missed our marks, but beat predicting no change between like cases. The others' mean misses were: HISS 0.36 eV (17%), r²SCAN 0.39 eV (18%). At the Si and Ge of a channel, its barriers counted from H₂ in the gas were on average 0.33 eV too low (21%), and its energies to free an H atom 0.48 eV too high (18%). Some of the measured barriers count from H₂ dissolved in the oxide, which could move that first error by 0.1 eV (6%) either way. Those are all in Si, SiGe, SiC or SiO₂, and no other material's, passivant's or step's energy was checked. r²SCAN's anharmonic X–H stretches were on average 2.6% from 12 measured ones, some of them on free surfaces. That failed our check, as it did no better between like cases than predicting no change. Against 10 measured levels of dangling bonds at Si and SiC under SiO₂, HSE06 was 0.58 eV off on average (28% of the gap). That failed our check, as it did no better between like cases than predicting no change. On Si its +1/0 levels were on average 0.31 eV too low (28%), and its 0/−1 levels 0.13 eV too high (12%). On SiC those of a C adatom over a second-layer C, which may not be the measured centre, were 2.01 eV too high (62%). Against 46 measured levels of main-group defects in bulk crystals, placed in the middle of such stacks' channels, HSE06 gave a value for 43, and was 0.13 eV off on average (7% of the gap). That missed our marks, but beat predicting no change between like cases. Against 24 measured levels of transition metals placed likewise, HSE06 was 0.18 eV off on average (13% of the gap). That passed our check. Against 9 measured levels in insulators, which are less surely assigned, HSE06 gave a value for 7, and was 0.54 eV off on average (8% of the insulator's calculated gap), mostly too low. That missed our marks, but beat predicting no change between like cases. Against 36 measured valence offsets at insulators, HSE06 was 0.73 eV off on average (36% of their size), mostly too low. That missed our marks, but beat predicting no change between like cases. HSE06's isotropic hyperfine couplings were a median of 22% from 9 measured ones. That missed our marks, but beat predicting no change between like cases. For SiO₂ on Si(110) (model 2), the HSE06 barrier for holes from Si into amorphous SiO₂, as a mean over its interfaces, is 0.81 eV (18%) under the median of 4 laboratories' measurements. For SiO₂ on Si(110) (model 2), the HSE06 barrier for electrons from the valence edge of Si into amorphous SiO₂, as a mean over its interfaces, is 0.43 eV (10%) under the median of 2 laboratories' measurements."], "members": [{"member": "F", "note": "At mid-gap HSE06 has the charge +1 when bare, and 0 with the passivant. The stack was built round an H atom at this site, so a larger passivant may have less room than one that was there as the insulator grew.", "HSE06": 6.46, "HISS": 6.58, "r²SCAN": 6.75}, {"member": "H", "note": "At mid-gap HSE06 has the charge +1 when bare, and 0 with the passivant.", "HSE06": 3.97, "HISS": 4.0, "r²SCAN": 4.11}], "agreement": {"margin": 0.05, "all methods": {"on_each_member's_sign": {"agree": 2, "disagree": 0}, "on_each_pair's_order": {"agree": 1, "disagree": 0}}, "HISS against HSE06": {"on_each_member's_sign": {"agree": 2, "disagree": 0}, "on_each_pair's_order": {"agree": 1, "disagree": 0}, "mean_difference": 0.075, "mean_absolute_difference_as_percent_of_the_mean_size": 1.4, "mean_absolute_difference_in_changes_between_members_as_percent_of_their_mean_size": 3.6}, "r²SCAN against HSE06": {"on_each_member's_sign": {"agree": 2, "disagree": 0}, "on_each_pair's_order": {"agree": 1, "disagree": 0}, "mean_difference": 0.215, "mean_absolute_difference_as_percent_of_the_mean_size": 4.1, "mean_absolute_difference_in_changes_between_members_as_percent_of_their_mean_size": 6.0}}}, {"quantity": "the energy that passivation takes up, in eV, with atoms exchanged with their elements and the Fermi level at mid-gap in Si", "methods_and_checks": ["Plane-wave PAW DFT, with waves that fade out about a cutoff of 510 eV and end at 561, the one k-point (¼, ¼, ¼) and 0.01 eV of Gaussian smearing. The meta-GGA r²SCAN and the screened hybrid HSE06 each relaxed all the atoms, at a fixed lattice. The learned potential PET-MAD proposed the forms. Each defect is in its lowest held charge, and a group such as OH is whole unless a note says otherwise. A layer's band edges are calculated apart, in the same functional on a k-mesh, and lined up by the potential at its inner atoms. They are the bulk material's, and lack a thin layer's confinement, though a monolayer's are those of the lone sheet. A crystal's have r²SCAN's shift from spin–orbit coupling, which nothing else has, and a glass's lie in the tails of its bands. Against 10 measured activation energies of H₂'s reaction with dangling bonds and of the H's loss, with zero-point terms, HSE06 was 0.35 eV off on average (16% of their size). That missed our marks, but beat predicting no change between like cases. The others' mean misses were: HISS 0.36 eV (17%), r²SCAN 0.39 eV (18%). At the Si and Ge of a channel, its barriers counted from H₂ in the gas were on average 0.33 eV too low (21%), and its energies to free an H atom 0.48 eV too high (18%). Some of the measured barriers count from H₂ dissolved in the oxide, which could move that first error by 0.1 eV (6%) either way. Those are all in Si, SiGe, SiC or SiO₂, and no other material's, passivant's or step's energy was checked. r²SCAN's anharmonic X–H stretches were on average 2.6% from 12 measured ones, some of them on free surfaces. That failed our check, as it did no better between like cases than predicting no change. Against 10 measured levels of dangling bonds at Si and SiC under SiO₂, HSE06 was 0.58 eV off on average (28% of the gap). That failed our check, as it did no better between like cases than predicting no change. On Si its +1/0 levels were on average 0.31 eV too low (28%), and its 0/−1 levels 0.13 eV too high (12%). On SiC those of a C adatom over a second-layer C, which may not be the measured centre, were 2.01 eV too high (62%). Against 46 measured levels of main-group defects in bulk crystals, placed in the middle of such stacks' channels, HSE06 gave a value for 43, and was 0.13 eV off on average (7% of the gap). That missed our marks, but beat predicting no change between like cases. Against 24 measured levels of transition metals placed likewise, HSE06 was 0.18 eV off on average (13% of the gap). That passed our check. Against 9 measured levels in insulators, which are less surely assigned, HSE06 gave a value for 7, and was 0.54 eV off on average (8% of the insulator's calculated gap), mostly too low. That missed our marks, but beat predicting no change between like cases. Against 36 measured valence offsets at insulators, HSE06 was 0.73 eV off on average (36% of their size), mostly too low. That missed our marks, but beat predicting no change between like cases. HSE06's isotropic hyperfine couplings were a median of 22% from 9 measured ones. That missed our marks, but beat predicting no change between like cases. For SiO₂ on Si(110) (model 2), the HSE06 barrier for holes from Si into amorphous SiO₂, as a mean over its interfaces, is 0.81 eV (18%) under the median of 4 laboratories' measurements. For SiO₂ on Si(110) (model 2), the HSE06 barrier for electrons from the valence edge of Si into amorphous SiO₂, as a mean over its interfaces, is 0.43 eV (10%) under the median of 2 laboratories' measurements."], "members": [{"member": "F", "note": "At mid-gap HSE06 has the charge +1 when bare, and 0 with the passivant. The stack was built round an H atom at this site, so a larger passivant may have less room than one that was there as the insulator grew.", "HSE06": -5.69, "HISS": -5.93, "r²SCAN": -5.89}, {"member": "H", "note": "At mid-gap HSE06 has the charge +1 when bare, and 0 with the passivant."}]}]}